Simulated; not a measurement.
{"formula": "BaRu(AsO4)2", "space_group": "P-3", "property": "orbital make-up of the electronic states", "method": {"name": "r²SCAN, with Löwdin's projections of the states", "program": "our DFT code", "known_error": "In our tests on 61 crystals, our DFT code and VASP agreed within 0.05 eV on a centre and 1 point on a share nine times in ten, but another choice of orbitals often changes a share by 10 to 60% of itself, and typically moves a centre by 0.1 eV, or by 0.3 for an early metal's d and 0.7 for a metal's p."}, "notes": ["Our DFT code projects the states on free atoms' orbitals, made orthogonal by Löwdin's method, and our own script averages over energy, so counts and shares are approximate.", "A shell's centre is the mean energy of the middle 80% of its filled states, over all its element's atoms, and its marks are the means around their 10% and 90% points. Its count includes its share of the bonds, so a formally empty shell has one too.", "What a shell has below the lowest energy that is counted, as in the 2s bands of N, O and F, is left out, so its count can be short.", "Energies are from the valence-band top, and states are counted down to −12 eV, or −17 for Ba 5p and As 4s. A shell may have gaps between its marks, so its centre is a mean and needn't be a level. Weight in a distant band can pull a mark far out, and the centre too.", "The shares of the highest filled and the lowest empty state are means over any states that are degenerate with them. Those within 0.3 eV can differ, since a flatter band nearby can outweigh that state.", "The rest of the states lies in shells that aren't named, such as most elements' outer s, or in no orbital, as between the atoms. Most metals' empty p shells aren't projected on, so their neighbours' counts and shares take in part of that weight.", "The empty d shell of Ba is projected on for the shares, and not for the counts.", "The d shell of Ba is wide enough to take in part of the neighbours' states, so its weight in the filled states can be too high.", "These states are calculated without spin–orbit coupling, which would split Ba 5p.", "The remaining notes are on the crystal's structure and ground state.", "r²SCAN can choose the wrong magnetic order, or give one to a crystal that really has none."], "caution": "The crystal's structure or ground state is in some doubt; see the notes after the results.", "structure": {"cell": {"a": 4.989, "c": 7.867}, "sites": [["Ba", "1a", 0, 0, 0], ["Ru", "1b", 0, 0, 0.5], ["As", "2d", "1/3", "2/3", 0.2837], ["O", "2d", "1/3", "2/3", 0.0723], ["O", "6g", 0.0235, 0.3233, 0.3455]], "relaxed_in": "r²SCAN", "starting_structure": "a calculated one from the Alexandria database"}, "values": {"filled_shells": {"Ba 5p": {"electrons_per_atom": 6.0, "centre_eV": -11.86, "lower_mark_eV": -12.0, "upper_mark_eV": -11.5}, "Ru 4d": {"electrons_per_atom": 5.8, "centre_eV": -3.71, "lower_mark_eV": -7.8, "upper_mark_eV": -0.4}, "As 4s": {"electrons_per_atom": 0.5, "centre_eV": -9.99, "lower_mark_eV": -10.4, "upper_mark_eV": -6.4}, "As 4p": {"electrons_per_atom": 1.2, "centre_eV": -6.14, "lower_mark_eV": -7.8, "upper_mark_eV": -3.3}, "O 2p": {"electrons_per_atom": 5.0, "centre_eV": -3.98, "lower_mark_eV": -7.7, "upper_mark_eV": -2.1}}, "shares_within_0.3_eV_of_the_valence_band_top_percent": {"Ru 4d": 68, "O 2p": 26, "As 4p": 2, "As 4s": 1, "Ba 5d": 1, "the rest": 3}, "shares_within_0.3_eV_of_the_conduction_band_bottom_percent": {"Ru 4d": 72, "O 2p": 21, "As 4p": 2, "As 4s": 1, "Ba 5d": 1, "the rest": 3}, "shares_of_the_highest_filled_state_percent": {"Ru 4d": 70, "O 2p": 25, "As 4p": 2, "the rest": 3}, "shares_of_the_lowest_empty_state_percent": {"Ru 4d": 68, "O 2p": 24, "As 4s": 3, "Ba 5d": 1, "the rest": 3}, "other_spins_edge_below_the_valence_band_top_eV": 0.59, "other_spins_edge_above_the_conduction_band_bottom_eV": 1.99, "top_and_bottom_have_opposite_spins": false}, "ground_state": {"method": "r²SCAN", "program": "our DFT code", "energy_above_hull_meV_per_atom": 58, "magnetic_order": "ferromagnetic", "kind_of_order_is_decided_in_this_method": false}, "notes_on_the_results": {"notes": ["The highest energy at which Ba 5p holds most of the states is −11.72 eV, and the next band begins 1.10 eV above that.", "The remaining notes are on the crystal's structure and ground state.", "The magnetic order is undecided, since the lowest states are too close to rank with confidence.", "A distortion to a lower symmetry strains the crystal by up to 0.2% and shifts atoms by up to 0.06 Å, which is averaged out in the structure that is given.", "Without a U, the gap in r²SCAN of a compound with moments on an open d shell can be several times too narrow.", "The ground state leaves out spin–orbit coupling, which is strong on Ru, and can change or remove the moments, and with them the order and any gap."]}, "run_times": {"this_property": ["Our DFT code, r²SCAN single point with density of states, 2 runs (12 atoms, 196 k-points, 1,183-point k-mesh for the density of states, spin-polarised): 79 to 83 s each on 16 vCPUs (AMD EPYC).", "Of these, the runs added for the analysis of the shells (methods run: r²SCAN) used 22 vCPU-minutes.", "Of these, the runs added for the analysis of the band edges (methods run: r²SCAN) used 21 vCPU-minutes.", "A calculation may also rest on runs that weren't added for it."]}}